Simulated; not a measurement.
{"formula": "NiAs2O6", "space_group": "P-31m", "property": "lattice thermal conductivity", "of": {"temperature_K": 600}, "method": {"name": "the phonons' Boltzmann equation with three-phonon, four-phonon and isotope scattering but none by spins, and wave-like tunnelling between branches, on forces from r²SCAN+U", "program": "The DFT code, phono3py 4.13 and FourPhonon 1.3, with our own scripts for the force constants", "known_error": "In our test of r²SCAN near 300 K on 44 crystals that are bonded in three dimensions, it lay typically 13% above single crystals' measured values and 50% above polycrystals', and one in ten was off by a factor of 2. None of those was a metal or a magnet, or held hydrogen."}, "notes": ["The crystal is taken as perfectly ordered, and any mixing of its elements on one kind of site, as in a solid solution, would usually lower the conductivity, and greatly if their masses differ widely.", "The conductivity is a mean over directions, for the perfect lattice as it is at 0 K, whether or not that survives to this temperature.", "The force constants were fitted to the forces in 52 randomly displaced supercells, with Born charges found by perturbation theory with PBEsol+U, on the crystal as relaxed in that, with a U of 6.2 eV on Ni.", "The forces are those of the antiferromagnetic state that was calculated, at 0 K. Heat that the spins carry is left out, and so is their scattering of phonons. That scattering would lower the lattice's part, above all where the spins are disordered. In our test at 300 K, MnF₂, MnO and MnTe, and NiO and Fe₂O₃ with a U, came out at 0.7 to 1.4 times their measured conductivities, but Cr₂O₃ at 3.4 times.", "The strongest bonds set the cubic forces' share, which says little of a loosely held atom.", "The carriers' medians are weighted by the heat that each mode carries, and that of the free path needn't be the product of the other two. These medians follow whichever modes still carry the heat, so more scattering can raise them.", "Branches are counted from the lowest at each wavevector.", "The phonons' mesh has 1,331 wavevectors, and a listed mode's share of the heat is that of all its equivalent wavevectors together. The modes nearest Γ also stand for the longer waves that the mesh misses, so their shares, and those of the lowest frequencies, depend on the mesh.", "Tunnelling between branches is in the conductivity, and is left out of the shares of the heat and of the medians.", "The grains' walls are taken to scatter every phonon. The values by axis within one grain have the bulk crystal's tunnelling.", "The heat capacity and the diffusivity too are the vibrations' alone.", "Wavevectors q are in the reciprocal axes of the conventional cell.", "The remaining notes are on the crystal's structure and ground state.", "In our tests on oxides of divalent Mn or Ni, the gap in r²SCAN with a U was mostly too narrow, by up to 1.8 eV.", "r²SCAN+U can choose the wrong magnetic order, or give one to a crystal that really has none."], "values": {"conductivity_W_per_m_K": 10, "conductivity_by_axis_W_per_m_K": {"a": 12, "b": 12, "c": 7.0}, "isotopically_pure_conductivity_W_per_m_K": 10, "conductivity_in_100_nm_grains_W_per_m_K": 7.3, "conductivity_by_axis_within_one_100_nm_grain_W_per_m_K": {"a": 8.6, "b": 8.6, "c": 4.7}, "frequency_below_which_heat_is_carried_in_100_nm_grains_cm-1": {"50%": 124, "90%": 396}, "percent_of_heat_by_the_lowest_three_branches_in_100_nm_grains": 71, "lattice_thermal_diffusivity_mm2_per_s": 2.6, "isochoric_heat_capacity_MJ_per_m3_K": 3.8, "heat_carriers": {"median_free_path_nm": 22, "median_speed_km_per_s": 4.0, "median_lifetime_ps": 5.2, "percent_of_heat_capacity_that_carries_half_the_heat": 1.2}, "frequency_below_which_heat_is_carried_cm-1": {"50%": 107, "90%": 317}, "percent_of_heat_by_frequency_cm-1": {"0 to 50": 14, "50 to 100": 33, "100 to 150": 25, "150 to 200": 8, "200 to 250": 4, "250 to 300": 5, "300 to 350": 2, "350 to 400": 2, "400 to 450": 2, "450 to 500": 1, "over 500": 4}, "percent_of_heat_by_branch": {"1": 20, "2": 30, "3": 29, "4": 0, "5": 1, "6": 1, "7 to 27": 20}, "modes_that_carry_the_most_heat": [{"branch": 3, "at": "q = (1/11, 0, 0)", "equivalent_wavevectors": 6, "frequency_cm-1": 61, "speed_km_per_s": 8.2, "lifetime_ps": 24, "percent_of_heat": 6.5}, {"branch": 2, "at": "q = (1/11, 0, 1/11)", "equivalent_wavevectors": 12, "frequency_cm-1": 42, "speed_km_per_s": 4.2, "lifetime_ps": 41, "percent_of_heat": 5.0}, {"branch": 3, "at": "q = (1/11, 0, 1/11)", "equivalent_wavevectors": 12, "frequency_cm-1": 70, "speed_km_per_s": 7.4, "lifetime_ps": 12, "percent_of_heat": 4.4}, {"branch": 3, "at": "q = (0, 0, 1/11)", "equivalent_wavevectors": 2, "frequency_cm-1": 42, "speed_km_per_s": 6.1, "lifetime_ps": 53, "percent_of_heat": 2.7}, {"branch": 2, "at": "q = (1/11, 0, 0)", "equivalent_wavevectors": 6, "frequency_cm-1": 33, "speed_km_per_s": 4.5, "lifetime_ps": 31, "percent_of_heat": 2.5}, {"branch": 1, "at": "q = (1/11, 0, 1/11)", "equivalent_wavevectors": 12, "frequency_cm-1": 41, "speed_km_per_s": 4.2, "lifetime_ps": 16, "percent_of_heat": 1.9}, {"branch": 2, "at": "q = (1/11, 0, 2/11)", "equivalent_wavevectors": 12, "frequency_cm-1": 65, "speed_km_per_s": 4.1, "lifetime_ps": 17, "percent_of_heat": 1.6}, {"branch": 3, "at": "q = (1/11, 1/11, 0)", "equivalent_wavevectors": 6, "frequency_cm-1": 105, "speed_km_per_s": 7.9, "lifetime_ps": 7.3, "percent_of_heat": 1.4}], "heat_capacity_weighted_anharmonic_linewidth_percent_of_frequency": 2.0, "cubic_forces_at_classical_thermal_displacements_percent_of_harmonic": 14, "four_phonon_percent_of_heat_carrying_phonons_scattering": 8, "tunnelling_percent_of_conductivity": 4}, "structure": {"cell": {"a": 4.774, "c": 4.449}, "sites": [["Ni", "1a", 0, 0, 0], ["As", "2d", "1/3", "2/3", 0.5], ["O", "6k", 0.3621, 0, 0.2737]], "relaxed_in": "r²SCAN+U (U = 2.4 eV on Ni)", "starting_structure": "a calculated one from the Materials Project"}, "ground_state": {"method": "r²SCAN+U", "program": "dft", "energy_above_hull_meV_per_atom": 0, "magnetic_order": "antiferromagnetic"}, "notes_on_the_results": {"notes": ["The conductivity would be 9% higher without four-phonon scattering, and 1% higher in the relaxation-time approximation.", "Our own correction for the longest sound waves, which phono3py's mesh samples poorly, gives 10% of the conductivity.", "Tunnelling isn't calculated again for the mean values without four-phonon scattering, with one isotope of each element and in grains, but is held at 0.40 W/(m K).", "By the fitted force constants, the lowest optical mode at Γ is 190 cm⁻¹, moving the atoms mostly along c, with 96% of its kinetic energy on As; and the lowest mode of the waves that double the cell, at A, is 99 cm⁻¹, moving the atoms mostly perpendicular to c, with 66% of its kinetic energy on As and 34% on O.", "A separate calculation of its harmonic spectrum, by frozen waves, found no imaginary mode at its own wavevectors."]}, "run_times": {"this_property": ["Drawing of randomly displaced supercells: 2 s on 4 vCPUs (AMD EPYC).", "r²SCAN+U single point, 56 runs (spin-polarised): from 12 s (54 atoms, 6 k-points) to 58 s (90 atoms, 6 k-points) on 16 vCPUs (AMD EPYC), summing to 26 min.", "PBEsol+U single point, 2 runs (18 atoms, spin-polarised): 10 s (75 k-points) and 24 s (320 k-points) on 4 vCPUs (AMD EPYC).", "PBEsol+U relaxation (18 atoms, 75 k-points, spin-polarised, 7 steps): 20 s on 4 vCPUs (AMD EPYC).", "PBEsol+U single point with band energies (18 atoms, 320 k-points, bands at 69 k-points, spin-polarised): 13 s on 16 vCPUs (AMD EPYC).", "PBEsol+U single point with band energies (18 atoms, 320 k-points, bands at 9 k-points, spin-polarised): 26 s on 4 vCPUs (AMD EPYC).", "PBEsol+U DFPT permittivity and Born charges with their ground state (18 atoms, 108 k-points, 144-point k-mesh for the field's response in a reduced basis, spin-polarised): 3.2 min on 16 vCPUs (AMD EPYC).", "phono3py and FourPhonon, phonon Boltzmann transport with three-phonon scattering and randomly sampled four-phonon processes, after a fit of force constants to given forces (9 atoms, 1,331 three-phonon q-points): 4.5 min on 16 vCPUs (AMD EPYC).", "Together these used 9.0 vCPU-hours."]}}